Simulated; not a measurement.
{"formula": "Zn4V2O9", "space_group": "P2_1", "property": "piezoelectric response", "method": {"name": "r²SCAN, from the Berry phases and stresses of strained cells, the Born charges and the vibrations at Γ, at 0 K", "program": "dft", "known_error": "In our tests of r²SCAN on three crystals like wurtzite, d₃₃ was 2 to 20% from the measured one, and a soft crystal's coefficients, or those whose electrons' and atoms' parts largely cancel, can be much further off."}, "notes": ["The coefficients are the independent ones of one domain, in Voigt's notation, with x along a and y in the plane of a and b. e is for a held strain, and d for a free crystal.", "The remaining notes are on the crystal's structure and ground state.", "In our tests on thirteen oxides of pentavalent V, the gap in r²SCAN was from 13% narrower than the measured one to 30% wider, and more often wider."], "structure": {"cell": {"a": 9.668, "b": 8.135, "c": 10.326, "beta": 117.27}, "sites": [["Zn", "2a", 0.0635, 0, 0.2366], ["Zn", "2a", 0.0664, 0.3882, 0.2273], ["Zn", "2a", 0.1936, 0.7517, 0.0823], ["Zn", "2a", 0.2518, 0.0068, 0.7402], ["Zn", "2a", 0.2607, 0.3816, 0.7376], ["Zn", "2a", 0.285, 0.7031, 0.3885], ["Zn", "2a", 0.3976, 0.4536, 0.2069], ["Zn", "2a", 0.4403, 0.0301, 0.2824], ["V", "2a", 0.0425, 0.7037, 0.5565], ["V", "2a", 0.144, 0.1748, 0.0035], ["V", "2a", 0.3598, 0.1894, 0.5202], ["V", "2a", 0.4678, 0.6776, 0.9696], ["O", "2a", 0.0115, 0.1824, 0.0794], ["O", "2a", 0.0581, 0.878, 0.6616], ["O", "2a", 0.0796, 0.5307, 0.6683], ["O", "2a", 0.0716, 0.3144, 0.8707], ["O", "2a", 0.131, 0.1964, 0.6013], ["O", "2a", 0.1377, 0.9768, 0.9455], ["O", "2a", 0.1848, 0.718, 0.5096], ["O", "2a", 0.1863, 0.1892, 0.3658], ["O", "2a", 0.2214, 0.5411, 0.2342], ["O", "2a", 0.2591, 0.8911, 0.2555], ["O", "2a", 0.3205, 0.2277, 0.1486], ["O", "2a", 0.3456, 0.195, 0.8852], ["O", "2a", 0.3461, 0.6294, 0.0454], ["O", "2a", 0.3825, 0.3713, 0.6076], ["O", "2a", 0.3972, 0.0253, 0.6404], ["O", "2a", 0.4154, 0.8555, 0.878], ["O", "2a", 0.4482, 0.5263, 0.8454], ["O", "2a", 0.4987, 0.1765, 0.4597]], "relaxed_in": "r²SCAN", "starting_structure": "a measured one from the Crystallography Open Database"}, "values": {"largest_longitudinal_e_C_per_m2": 0.57, "largest_longitudinal_d_pC_per_N": 6.9, "largest_shear_d_pC_per_N": 12.8, "size_of_hydrostatic_d_pC_per_N": 3.2, "largest_longitudinal_g_mV_m_per_N": 53.7, "largest_thickness_coupling_k2_percent": 1.7, "largest_shear_thickness_coupling_k2_percent": 3.0, "largest_clamped_film_e31f_C_per_m2": 0.55, "largest_harvesting_figure_GPa": 2.4, "e_C_per_m2": {"e14": -0.07, "e16": 0.16, "e21": 0.2, "e22": 0.31, "e23": 0.19, "e25": -0.45, "e34": 0.19, "e36": -0.24}, "d_pC_per_N": {"d14": -1.6, "d16": 5.3, "d21": 1.3, "d22": 2.5, "d23": -0.5, "d25": -12.6, "d34": 4.7, "d36": -7.8}, "elastic_constants_GPa": {"C11": 156, "C12": 83.0, "C13": 92.9, "C22": 155, "C23": 88.3, "C33": 180, "C44": 37.9, "C55": 38.4, "C66": 30.5, "C15": 12.5, "C25": 10.8, "C35": 4.3, "C46": -1.4}}, "ground_state": {"method": "r²SCAN", "program": "dft", "energy_above_hull_meV_per_atom": 8, "magnetic_order": "none"}, "notes_on_the_results": {"notes": ["The longitudinal e is largest in size along (x, y, z) = (−0.53, 0.66, 0.54), at +0.57 C/m². Of that, +0.05 comes from the electrons with the atoms held, and +0.52 from the atoms' shifts.", "A plate's most nearly longitudinal thickness vibration has a coupling k² of up to 1.7%, with the plate's normal along (x, y, z) = (−0.56, 0.66, 0.50). Along it, the static permittivity with the cell held is 13.9, and the stiffness against stretching is 148 GPa. A shear thickness vibration's k² is up to 3.0%, with the normal along (x, y, z) = (−0.03, 0.68, 0.73). Its motion is along (x, y, z) = (0.91, −0.32, 0.27), with an e of 0.35 C/m² in size and a stiffness at zero field of 33.3 GPa. The static permittivity along that normal is 13.1.", "In a film that its substrate holds in the plane, the transverse coefficient e₃₁,f, which is the charge on its faces for a stretch in the plane, is up to 0.55 C/m² in size, with the film's normal along (x, y, z) = (−0.50, 0.75, 0.43). With that normal, e₃₁,f is −0.55 C/m² for a stretch along (x, y, z) = (0.71, 0.08, 0.70), against −0.14 for one across that. Of the −0.55, −0.09 comes from the electrons with the atoms held, and −0.46 from the atoms' shifts. The harvesting figure e₃₁,f²/ε is up to 2.4 GPa, with the normal along (x, y, z) = (−0.51, 0.75, 0.43), where the film's relative permittivity is 14.2.", "In size, the largest longitudinal d is 6.9 pC/N, along (x, y, z) = (−0.58, 0.63, 0.52). The largest voltage coefficient g of a plate with electrodes on its faces, which is d over the free crystal's permittivity, both along its normal, is 53.7 mV m/N, along (x, y, z) = (−0.61, −0.61, 0.51). The largest shear coefficient of any cut is 12.8 pC/N in size, with the field along b, and the shear in the plane normal to the field. The hydrostatic coefficient, which is the polarisation that an equal pressure on all sides gives, is 3.2 pC/N in size. For a field along the polar axis, in whichever sense gives the larger result, the least of the three principal strain coefficients is −6.0 pC/N."]}, "run_times": {"this_property": ["r²SCAN DFPT Γ-point phonons, permittivity and Born charges with their ground state (60 atoms, 24 k-points, further k-points of its own for the field's response): 14 min on 16 vCPUs (AMD EPYC).", "r²SCAN single point with Berry-phase polarisation, 9 runs (60 atoms, 3×3×3 k-mesh): 3.5 to 6.3 min each on 16 vCPUs (AMD EPYC), summing to 42 min.", "Together these used 15 vCPU-hours."]}}